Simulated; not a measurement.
{"formula": "GdSn2", "space_group": "Cmcm", "property": "Mössbauer parameters", "of": {"nucleus": "155Gd"}, "method": {"name": "r²SCAN", "program": "dft", "known_error": "In our tests its isomer shifts missed 17 measured ones by 0.02 mm/s on average, of a range of 0.7."}, "notes": ["The parameters are for atoms at rest. Velocities are for the γ ray of 86.5 keV. The coupling is eQVzz, for the ground level's tabulated quadrupole moment Q of +1270 mb (Stone, IAEA, INDC(NDS)-0833, 2021).", "The isomer shift is against a source in SmPd₃, from the density at the nucleus by a straight line that is fitted to the measured shifts of 17 sites. Thirteen of those sites are in closely related silicides, and none is in an oxide. In our tests on three metals, Vzz was 0.4 to 1.6 times the measured one.", "Spin–orbit coupling is left out, which can move the gradients at and beside Gd and Sn. In our tests it moved some heavy elements' by next to nothing, and Bi's in Bi₂Se₃ by over half.", "The gradients are those of the magnetic state, whose order, uneven filling of the orbitals or slight distortion can give a site a gradient or an asymmetry that the structure's symmetry forbids.", "The remaining notes are on the crystal's structure and ground state.", "r²SCAN can choose the wrong magnetic order in a metal."], "caution": "The crystal's structure or ground state is in some doubt; see the notes after the results.", "structure": {"cell": {"a": 4.433, "b": 16.679, "c": 4.35}, "sites": [["Gd", "4c", 0, 0.1006, 0.25], ["Sn", "4c", 0, 0.4397, 0.25], ["Sn", "4c", 0, 0.7488, 0.25]], "relaxed_in": "r²SCAN", "starting_structure": "a calculated one from the Materials Project"}, "values": {"sites": {"Gd": {"isomer_shift_mm_per_s": 0.58, "quadrupole_coupling_mm_per_s": -0.79, "Vzz_1e21_V_per_m2": -1.8, "asymmetry": 0.21, "Vzz_axis": "along c"}}}, "ground_state": {"method": "r²SCAN", "program": "dft", "energy_above_hull_meV_per_atom": 0, "magnetic_order": "antiferromagnetic"}, "notes_on_the_results": {"notes": ["No hyperfine field is given, since in our tests at Eu and Gd its contact part was 3 to 8 times the whole measured field.", "The remaining notes are on the crystal's structure and ground state.", "Learned potentials relaxed some other structures of this formula and put them higher, and DFT didn't calculate them, so one may still be lower."]}, "run_times": {"this_property": ["r²SCAN single point with electric field gradients, 2 runs (12 atoms, spin-polarised): 49 s (280 k-points) and 91 s (600 k-points) on 16 vCPUs (AMD EPYC)."]}}